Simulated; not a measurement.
{"formula": "BaAg2TiS4", "space_group": "I222", "property": "elastic stiffness", "method": {"name": "r²SCAN, from the stresses under strains of about 1% with the atoms relaxed, at 0 K", "program": "dft", "known_error": "In our tests of r²SCAN on semiconductors and insulators without moments, the bulk modulus was typically 6% from the measured one (167 crystals), and the shear modulus 4%, mostly too high (57)."}, "notes": ["The constants are the independent ones, in Voigt's notation, with x along a and y in the plane of a and b.", "The first three moduli are a polycrystal's, as Hill's means of Reuss's and Voigt's bounds, and they give the sound speeds and the Debye temperature. The hydrostatic bulk modulus is a single crystal's, in the limit of zero pressure. The minimum conductivity is Cahill's estimate of what vibrations alone would carry in the same solid fully disordered, at high temperature, and isn't the crystal's.", "An elastically stable crystal can still have unstable vibrations.", "The remaining notes are on the crystal's structure and ground state.", "r²SCAN puts Cu's and Ag's filled d levels too high, so such a compound's gap is typically 0.6 to 1.1 eV too narrow, and can close."], "values": {"bulk_modulus_GPa": 40.9, "shear_modulus_GPa": 14.7, "young_modulus_GPa": 39.3, "poisson_ratio": 0.34, "elastically_stable": true, "elastic_constants_GPa": {"C11": 79.3, "C12": 37.2, "C13": 31.2, "C22": 51.4, "C23": 25.3, "C33": 60.6, "C44": 14.0, "C55": 10.1, "C66": 19.3}, "density_g_per_cm3": 4.54, "hydrostatic_bulk_modulus_GPa": 39.7, "bulk_modulus_bounds_GPa": [39.7, 42.1], "shear_modulus_bounds_GPa": [14.1, 15.2], "universal_anisotropy_index": 0.43, "bulk_over_shear_modulus": 2.79, "young_moduli_along_x_y_z_GPa": [48.9, 31.6, 45.0], "linear_compressibilities_along_x_y_z_per_TPa": [2.87, 12.6, 9.78], "longitudinal_sound_speed_km_per_s": 3.65, "transverse_sound_speed_km_per_s": 1.8, "mean_sound_speed_km_per_s": 2.02, "debye_temperature_K": 208, "minimum_lattice_thermal_conductivity_W_per_m_K": 0.48}, "structure": {"cell": {"a": 6.551, "b": 7.21, "c": 8.194}, "sites": [["Ag", "4i", 0, 0, 0.3199], ["Ba", "2b", 0.5, 0, 0], ["Ti", "2d", 0, 0.5, 0], ["S", "8k", 0.1892, 0.3102, 0.837]], "relaxed_in": "r²SCAN", "starting_structure": "a calculated one from the Alexandria database"}, "ground_state": {"method": "r²SCAN", "program": "dft", "energy_above_hull_meV_per_atom": 2, "magnetic_order": "none"}, "run_times": {"this_property": ["r²SCAN relaxation in a fixed cell for the elastic constants, 7 runs (8 atoms, 288 k-points): from 18 s (3 steps) to 39 s (5 steps) on 16 vCPUs, summing to 3.5 min."]}}